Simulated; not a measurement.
{"formula": "Sr2LaPd4Sn3", "space_group": "P-4m2", "property": "relaxed structure and formation energy", "method": {"name": "r²SCAN", "program": "dft", "known_error": "On alloys and other crystals with few anions or none in our tests, it missed measured formation enthalpies by 0.05 eV per atom and volumes by 1.5% on average. Its competing phases and elements may have used any of our builds. Put on one zero, their energies agreed within 0.13 meV per atom in nine of ten, but about one magnetic run in fifty ended in another state."}, "notes": ["A learned potential took the relaxation's first steps, and DFT finished it. No distortion of lower symmetry was looked for, except any that an order of spins or orbitals brings, so the crystal may be unstable against one.", "The values with spin–orbit coupling rest on a further run, with no atom moved. All the others leave it out.", "The hull is built from a list of measured and predicted phases of these elements, in the same method. Most of those were relaxed by a learned potential and then loosely by DFT, which in a few left the potential's cell as it was.", "In our tests the cohesive energies of 22 transition metals missed by 0.4 eV per atom on average, and a compound carries its elements' errors in proportion.", "The states at the Fermi level are averaged over about 0.1 eV.", "A label such as Pd1 counts that element's sites, in the structure's order.", "Our list of phases has no other structure of this formula, so none was compared.", "r²SCAN puts grey tin, the reference for Sn, about 0.1 eV per atom too far below white tin, the metal (against the real difference in Mehl et al., arXiv:2010.07168). So a metal's formation energy can be about 0.1 eV too high for each Sn atom, as our fit to measured intermetallics also finds, with a wide scatter. That changes its energy above the hull only where elemental Sn is a competing phase."], "values": {"formation_energy_eV_per_atom": -0.79, "energy_above_hull_meV_per_atom": 55, "cohesive_energy_eV_per_atom": 4.16, "band_gap_eV": 0.0, "states_at_fermi_level_per_eV_per_atom": 0.49, "unenhanced_sommerfeld_coefficient_mJ_per_K2_per_mol_of_atoms": 1.15, "density_g_per_cm3": 7.31, "volume_Å3_per_atom": 24.9, "magnetic_order": "none", "formation_energy_with_spin_orbit_eV_per_atom": -0.786, "band_gap_with_spin_orbit_eV": 0.0, "states_at_fermi_level_with_spin_orbit_per_eV_per_atom": 0.49, "dimensions_of_bonding": 3, "is_polar": false, "nearest_neighbours_Å": {"Pd–Sn": 2.63, "La–Pd": 2.88, "Sr–Pd": 3.41}, "neighbours": {"Sr": "8 Pd (4 at 3.41 and 4 at 3.66 Å), 7 Sn (4 at 3.55, 1 at 3.74 and 2 at 3.89 Å) and 2 La at 3.89 Å", "La": "4 Pd at 2.88 Å, 4 Sn at 3.35 Å and 4 Sr at 3.89 Å [distorted cuboctahedron]", "Pd1 and Pd2": "4 Sn at 2.69 Å, 4 Pd at 3.35 Å and 4 Sr at 3.41 Å", "Pd3": "3 Sn (1 at 2.63 and 2 at 2.88 Å), 2 La at 2.88 Å and 4 Sr at 3.66 Å", "Sn1": "4 Pd at 2.88 Å, 4 La at 3.35 Å and 4 Sr at 3.89 Å [distorted cuboctahedron]", "Sn2": "5 Pd (1 at 2.63 and 4 at 2.69 Å) and 5 Sr (4 at 3.55 and 1 at 3.74 Å)"}, "lowest_mixture_of_other_formulas": [{"formula": "SrPdSn", "space_group": "P2_1/c", "share_of_atoms": 0.6, "formation_energy_eV_per_atom": -0.808, "structure_is_from": "Alexandria"}, {"formula": "LaPd2Sn", "space_group": "Pnma", "share_of_atoms": 0.4, "formation_energy_eV_per_atom": -0.9, "structure_is_from": "Alexandria"}], "energy_above_that_mixture_meV_per_atom": 55}, "structure": {"cell": {"a": 4.74, "c": 11.083}, "sites": [["Sr", "2g", 0, 0.5, 0.2786], ["La", "1a", 0, 0, 0], ["Pd", "1c", 0.5, 0.5, 0.5], ["Pd", "1d", 0, 0, 0.5], ["Pd", "2g", 0, 0.5, 0.8531], ["Sn", "1b", 0.5, 0.5, 0], ["Sn", "2g", 0, 0.5, 0.6156]], "relaxed_in": "r²SCAN", "before_relaxation": {"source": "a calculated one from the Alexandria database", "space_group": "P-4m2", "cell": {"a": 4.755, "c": 11.22}, "sites": [["Sr", "2g", 0, 0.5, 0.2784], ["La", "1a", 0, 0, 0], ["Pd", "1c", 0.5, 0.5, 0.5], ["Pd", "1d", 0, 0, 0.5], ["Pd", "2g", 0, 0.5, 0.8528], ["Sn", "1b", 0.5, 0.5, 0], ["Sn", "2g", 0, 0.5, 0.6163]]}}, "notes_on_the_results": {"notes": ["The formation energy is relative to fcc Sr (ferromagnetic in r²SCAN, unlike the real metal; the moments lower that metal by about 8 meV per Sr atom), double hcp La, fcc Pd (ferromagnetic in r²SCAN, unlike the real metal; the moments lower that metal by about 10 meV per Pd atom) and grey Sn.", "No lower state came from starting with parallel or opposed spins."]}, "run_times": {"relaxation_and_ground_state": ["The learned potential PET-MAD, first guess at the structure, which DFT may not use (10 atoms): 20 s on 4 vCPUs (AMD EPYC).", "r²SCAN single point, 8 runs: from 15 s (10 atoms, 128 k-points, light settings) to 64 s (20 atoms, 64 k-points, spin-polarised, light settings) on 4 vCPUs (AMD EPYC), summing to 3.9 min.", "r²SCAN single point, 2 runs (20 atoms, 64 k-points, spin-polarised, light settings): 20 to 27 s each on 16 vCPUs (AMD EPYC).", "r²SCAN relaxation (10 atoms, 144 k-points, 5 steps): 36 s on 4 vCPUs (AMD EPYC).", "r²SCAN single point with band energies (10 atoms, 196 k-points, bands at 101 k-points): 17 s on 16 vCPUs (AMD EPYC).", "r²SCAN single point with density of states (10 atoms, 72 k-points, 576-point k-mesh for the density of states): 31 s on 4 vCPUs (AMD EPYC).", "r²SCAN+SOC single point with density of states (10 atoms, 72 k-points, 576-point k-mesh for the density of states): 35 s on 16 vCPUs (AMD EPYC).", "Together these used 48 vCPU-minutes."]}}